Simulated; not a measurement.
{"formula": "RbNaPuF6", "space_group": "P-31c", "property": "refractive index and optical absorption", "method": {"name": "r²SCAN by independent particles, moved to HSE06's gap, without excitons, local fields, phonons or spin–orbit coupling", "program": "dft", "known_error": "We have no test on magnets, and in our tests on 54 other crystals with direct gaps over 1.2 eV, it missed the refractive index measured below the gap by 3% on average."}, "notes": ["Spin–orbit coupling, which is left out, splits a partly filled f shell, and may change the gap and this spectrum markedly.", "The onsets share the error of HSE06's gap. We have no test on such magnets, and in our tests on four magnetic dioxides of actinides HSE06 missed the measured gap by 0.3 eV on average.", "The remaining notes are on the crystal's structure and ground state.", "A partly filled 5f shell has several states in r²SCAN, and a calculation can end in one that is up to 0.1 eV per atom above the lowest, with another gap and another ranking of the magnetic orders.", "r²SCAN puts the filled 5f levels of plutonium too high and the empty ones too low, so the real gap may be much wider than r²SCAN's, as it was by 1.5 to 2 eV in our tests of three dioxides.", "With spin–orbit coupling a gap in r²SCAN is usually too narrow, so it needn't be nearer the real one than the gap without.", "r²SCAN can choose the wrong magnetic order, or give one to a crystal that really has none."], "caution": "Some of these results are doubtful; see the notes after them.", "values": {"refractive_index_at_long_wavelengths": 1.4, "electronic_permittivity": 1.97, "refractive_index_at_589_nm": 1.41, "refractive_index_at_589_nm_by_polarisation": {"across c": 1.42, "along c": 1.39}, "birefringence_at_long_wavelengths": 0.032, "birefringence_at_589_nm": 0.033, "abbe_number": 75, "onset_of_direct_absorption_at_1_per_μm_eV": 6.89, "onset_above_band_gap_eV": 2.93, "onset_of_direct_absorption_at_10_per_μm_eV": 7.46, "direct_absorption_at_589_nm_per_μm": 0, "efficiency_of_an_ideal_solar_cell_0.5_μm_thick_by_direct_absorption_percent": 0.0}, "structure": {"cell": {"a": 6.04, "c": 11.546}, "sites": [["Rb", "2b", 0, 0, 0], ["Na", "2c", "1/3", "2/3", 0.25], ["Pu", "2d", "2/3", "1/3", 0.25], ["F", "12i", 0.0177, 0.3799, 0.6498]], "relaxed_in": "r²SCAN", "starting_structure": "a calculated one from the Alexandria database"}, "ground_state": {"method": "r²SCAN", "program": "dft", "energy_above_hull_meV_per_atom": 73, "magnetic_order": "ferromagnetic", "kind_of_order_is_decided_in_this_method": false}, "notes_on_the_results": {"notes": ["Every transition is moved up by 2.46 eV, which makes the least direct gap 3.97 eV, as in HSE06. That is also its band gap.", "The transition across r²SCAN's least direct gap, at Γ, is forbidden or nearly so: its Kane energy 2|p|²/m is under 0.01 eV. No transition at that point up to 3.0 eV higher has a mean Kane energy of 1 eV.", "Direct absorption that is under 1 per μm, but can still matter in a thick piece, begins at the least direct gap of 3.97 eV.", "Some polarisation reaches 1 per μm at 6.87 eV, and at 7.36 eV all of them do, a spread of 0.49 eV. In between, the strongest absorption falls back to 0.11 per μm, at 7.26 eV.", "Up to 11 eV, the mean ε₂, smoothed by 0.1 eV, has peaks of 0.39 at 7.6 eV, 1.2 at 8.7 eV, 1.7 at 9.3 eV and 1.1 at 10.0 eV.", "The shift exceeds the gap that it corrects, so the strength of the absorption near the edge is uncertain. Where that absorption is strong, the index is uncertain too, even at long wavelengths. In a magnet one shift for all transitions is crude, and those within an ion's own shell, which colour many such crystals, are missing. Its magnetic order, with its orbitals, has less symmetry than the given structure, and so adds to any difference between polarisations. Domains, or warmth, would average that part out. With Pu, spin–orbit coupling could lower the edge by anything from almost nothing to about 1.2 eV, and no value from this spectrum is corrected for that. If p, d or f levels of Pu form a band edge, spin–orbit coupling mixes them, which can brighten a weak or forbidden transition, though not one that parity forbids, and can shrink the spread between polarisations. r²SCAN misplaces the f levels of Pu, so the transitions from or to them are unreliable.", "The remaining notes are on the crystal's structure and ground state.", "The ground state's moments on plutonium are the spins alone, without the orbital moments that spin–orbit coupling brings. The real moments on plutonium, and their order, may be quite different, or they may vanish.", "The magnetic order is undecided, since the lowest states are too close to rank with confidence.", "A distortion to a lower symmetry strains the crystal by up to 1.8% and shifts atoms by up to 0.06 Å, which is averaged out in the structure that is given."]}, "run_times": {"this_property": ["HSE06 single point with band energies, 2 runs (18 atoms, 24 k-points, bands at 3 k-points, spin-polarised): 12 to 13 min each on 16 vCPUs (Intel Xeon).", "PBEsol+U single point, 2 runs (18 atoms, 12 k-points, spin-polarised): 27 to 33 s each on 4 vCPUs (Intel Xeon).", "PBEsol+U search for the lowest filling of the orbitals (18 atoms, 12 k-points, spin-polarised, light settings): 2.2 min on 4 vCPUs (Intel Xeon).", "r²SCAN single point with independent-particle optics, 2 runs (18 atoms, 120 k-points, spin-polarised): 84 s (1 k-point for the optics, 54 empty bands) and 13 min (94 empty bands, k·p interpolation between the k-points) on 16 vCPUs (Intel Xeon).", "Together these used 11 vCPU-hours."]}}